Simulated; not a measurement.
{"formula": "KBF4", "space_group": "Pnma", "property": "orbital make-up of the electronic states", "method": {"name": "r²SCAN, with Löwdin's projections of the states", "program": "our DFT code", "known_error": "In our tests on 61 crystals, our DFT code and VASP agreed within 0.05 eV on a centre and 1 point on a share nine times in ten, but another choice of orbitals often changes a share by 10 to 60% of itself, and typically moves a centre by 0.1 eV, or by 0.3 for an early metal's d and 0.7 for a metal's p."}, "notes": ["Our DFT code projects the states on free atoms' orbitals, made orthogonal by Löwdin's method, and our own script averages over energy, so counts and shares are approximate.", "A shell's centre is the mean energy of the middle 80% of its filled states, over all its element's atoms, and its marks are the means around their 10% and 90% points. Its count includes its share of the bonds, so a formally empty shell has one too.", "What a shell has below the lowest energy that is counted, as in the 2s bands of N, O and F, is left out, so its count can be short.", "Energies are from the valence-band top, and states are counted down to −12 eV, or −17 for K 3p. A shell may have gaps between its marks, so its centre is a mean and needn't be a level. Weight in a distant band can pull a mark far out, and the centre too.", "The shares of the highest filled and the lowest empty state are means over any states that are degenerate with them. Those within 0.3 eV can differ, since a flatter band nearby can outweigh that state.", "The remaining notes are on the crystal's structure and ground state.", "The gap of a halide in r²SCAN is typically 25 to 35% too narrow, by our tests."], "caution": "Some of these results are doubtful; see the notes after them.", "structure": {"cell": {"a": 8.577, "b": 5.389, "c": 6.964}, "sites": [["K", "4c", 0.1829, 0.25, 0.1594], ["B", "4c", 0.066, 0.25, 0.6886], ["F", "4c", 0.1878, 0.25, 0.5551], ["F", "4c", 0.4217, 0.25, 0.9029], ["F", "8d", 0.0789, 0.0381, 0.806]], "relaxed_in": "r²SCAN", "starting_structure": "a measured one from the Crystallography Open Database"}, "values": {"filled_shells": {"K 3p": {"electrons_per_atom": 6.0, "centre_eV": -8.59, "lower_mark_eV": -8.6, "upper_mark_eV": -8.6}, "B 2p": {"electrons_per_atom": 0.8, "centre_eV": -3.93, "lower_mark_eV": -4.1, "upper_mark_eV": -3.4}, "F 2p": {"electrons_per_atom": 5.6, "centre_eV": -1.71, "lower_mark_eV": -4.5, "upper_mark_eV": -0.1}}, "shares_within_0.3_eV_of_the_valence_band_top_percent": {"F 2p": 100}, "shares_within_0.3_eV_of_the_conduction_band_bottom_percent": {"F 2p": 1, "the rest": 99}, "shares_of_the_highest_filled_state_percent": {"F 2p": 100}, "shares_of_the_lowest_empty_state_percent": {"the rest": 100}}, "ground_state": {"method": "r²SCAN", "program": "our DFT code", "energy_above_hull_meV_per_atom": 0, "magnetic_order": "none"}, "notes_on_the_results": {"notes": ["The highest energy at which K 3p holds most of the states is −8.51 eV, and the next band begins 2.80 eV above that.", "The rest of the states lies in shells that aren't named, such as most elements' outer s, or in no orbital, as between the atoms. At the conduction-band bottom it is so large that the named shells are a poor description. Most metals' empty p shells aren't projected on, so their neighbours' counts and shares take in part of that weight.", "The remaining notes are on the crystal's structure and ground state.", "Only estimates put some other structures of this formula higher, so one may still be lower. They rest partly on a stored DFT result in ABINIT's r²SCAN, shifted by a fit to the scale of our DFT code's r²SCAN, and partly on a structure that a learned potential relaxed, and DFT didn't."]}, "run_times": {"this_property": ["Our DFT code, r²SCAN single point with density of states (24 atoms, 60 k-points, 616-point k-mesh for the density of states): 26 s on 16 vCPUs (AMD EPYC)."]}}